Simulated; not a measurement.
{"formula": "FeRh3Ir6", "space_group": "P2_1/m", "property": "relaxed structure and formation energy", "method": {"name": "r²SCAN", "program": "our DFT code", "known_error": "On magnetic metals in our tests, it missed measured formation enthalpies by 0.08 eV per atom and volumes by 2% on average. Its competing phases and elements may have used any of our builds. Put on one zero, their energies agreed within 0.13 meV per atom in nine of ten, but about one magnetic run in fifty ended in another state."}, "notes": ["A learned potential took the relaxation's first steps, and DFT finished it. No distortion of lower symmetry was looked for, except any that an order of spins or orbitals brings, so the crystal may be unstable against one.", "The values with spin–orbit coupling rest on a further run, with no atom moved and the spins started along c. All the others leave it out. In our tests on six compounds, our DFT code and VASP differed by 0.01 eV per atom on average in the coupling's effect on the formation energy.", "The hull is built from a list of measured and predicted phases of these elements, in the same method. Most of those were relaxed by a learned potential and then loosely by DFT, which in a few left the potential's cell as it was.", "In our tests the cohesive energies of 22 transition metals missed by 0.4 eV per atom on average, and a compound carries its elements' errors in proportion.", "The states at the Fermi level are averaged over about 0.1 eV.", "A label such as Rh1 counts that element's sites, in the structure's order.", "The formation energy is relative to ferromagnetic bcc Fe, fcc Rh and fcc Ir.", "Our list of phases has no other structure of this formula, so none was compared.", "r²SCAN puts the magnetic metals Cr, Fe and Co too low in energy beside many of their compounds, so one that has been made can seem unstable, most of all where that element is among its competing phases. In our tests, the formation energies of CoSb, Co₂P, Zr₂Co, HfCo₂, FeGe, FeSi and Cr₃Si lay about 0.1 to 0.2 eV per atom above measured ones, but those of Pt's alloys with Cr or Fe (CrPt₃, FePt, FePt₃ and Fe₃Pt) lay about as far below.", "r²SCAN can give a metal moments that are too large, or that the real one lacks, and can choose the wrong order."], "structure": {"cell": {"a": 8.507, "b": 3.82, "c": 8.539, "beta": 90.33}, "sites": [["Fe", "2e", 0.0525, 0.25, 0.3982], ["Rh", "2e", 0.2498, 0.25, 0.0003], ["Rh", "2e", 0.4477, 0.25, 0.5983], ["Rh", "2e", 0.6519, 0.25, 0.2008], ["Ir", "2e", 0.1443, 0.25, 0.6947], ["Ir", "2e", 0.3495, 0.25, 0.3007], ["Ir", "2e", 0.5481, 0.25, 0.8983], ["Ir", "2e", 0.7578, 0.25, 0.5016], ["Ir", "2e", 0.8496, 0.25, 0.8005], ["Ir", "2e", 0.9514, 0.25, 0.1022]], "relaxed_in": "r²SCAN", "before_relaxation": {"source": "a calculated one from the Alexandria database", "space_group": "P2_1/m", "cell": {"a": 8.577, "b": 3.841, "c": 8.601, "beta": 90.2}, "sites": [["Fe", "2e", 0.0527, 0.25, 0.3977], ["Rh", "2e", 0.2495, 0.25, 0.0009], ["Rh", "2e", 0.4483, 0.25, 0.5982], ["Rh", "2e", 0.6519, 0.25, 0.2011], ["Ir", "2e", 0.1428, 0.25, 0.6932], ["Ir", "2e", 0.3484, 0.25, 0.3012], ["Ir", "2e", 0.5486, 0.25, 0.8988], ["Ir", "2e", 0.7607, 0.25, 0.5018], ["Ir", "2e", 0.8505, 0.25, 0.798], ["Ir", "2e", 0.9516, 0.25, 0.1026]]}}, "values": {"formation_energy_eV_per_atom": -0.037, "energy_above_hull_meV_per_atom": 30, "cohesive_energy_eV_per_atom": 6.41, "band_gap_eV": 0.0, "states_at_fermi_level_per_eV_per_atom": 0.95, "unenhanced_sommerfeld_coefficient_mJ_per_K2_per_mol_of_atoms": 2.24, "density_g_per_cm3": 18.17, "volume_Å3_per_atom": 13.87, "magnetic_order": "antiferromagnetic", "kind_of_order_is_decided_in_this_method": true, "net_moment_μB_per_formula_unit": 0.0, "formation_energy_with_spin_orbit_eV_per_atom": -0.048, "band_gap_with_spin_orbit_eV": 0.0, "states_at_fermi_level_with_spin_orbit_per_eV_per_atom": 0.96, "dimensions_of_bonding": 3, "is_polar": false, "nearest_neighbours_Å": {"Fe–Ir": 2.64, "Ir–Ir": 2.67, "Rh–Ir": 2.67}, "neighbours": {"Fe": "10 Ir at 2.64 to 2.69 Å and 2 Fe at 2.74 Å [cuboctahedron]", "Rh1": "10 Ir at 2.69 to 2.75 Å and 2 Rh at 2.70 Å [cuboctahedron]", "Rh2 and Rh3": "8 Ir at 2.67 to 2.77 Å and 4 Rh at 2.70 to 2.71 Å [cuboctahedron]", "Ir1 and Ir4": "3 Fe at 2.64 to 2.66 Å, 5 Ir at 2.67 to 2.71 Å and 4 Rh at 2.71 to 2.77 Å [cuboctahedron]", "Ir2": "1 Fe at 2.66 Å, 5 Rh at 2.67 to 2.72 Å and 6 Ir (2 at 2.69, 2 at 2.70 and 2 at 2.71 Å) [cuboctahedron]", "Ir3": "7 Rh (4 at 2.69, 2 at 2.71 and 1 at 2.73 Å) and 5 Ir (3 at 2.70 and 2 at 2.71 Å) [cuboctahedron]", "Ir5": "8 Ir at 2.67 to 2.71 Å, 2 Fe at 2.69 Å and 2 Rh at 2.70 Å [cuboctahedron]", "Ir6": "1 Fe at 2.67 Å, 7 Ir (2 at 2.68, 3 at 2.71 and 2 at 2.72 Å) and 4 Rh (2 at 2.69 and 2 at 2.71 Å) [cuboctahedron]"}, "shortest_distances_of_other_pairs_Å": {"Fe–Rh": 3.76}, "lowest_mixture_of_other_formulas": [{"formula": "RhIr2", "space_group": "Immm", "share_of_atoms": 0.667, "formation_energy_eV_per_atom": -0.027, "structure_is_from": "Alexandria"}, {"formula": "FeIr7", "space_group": "Fm-3m", "share_of_atoms": 0.178, "formation_energy_eV_per_atom": -0.071, "structure_is_from": "Alexandria"}, {"formula": "FeRh", "space_group": "Pm-3m", "share_of_atoms": 0.156, "formation_energy_eV_per_atom": -0.235, "structure_is_from": "the Materials Project"}], "energy_above_that_mixture_meV_per_atom": 30}, "run_times": {"relaxation_and_ground_state": ["The learned potential PET-OMat, first guess at the structure, which DFT may not use (20 atoms): 6 s on 4 vCPUs (AMD EPYC).", "Our DFT code, r²SCAN single point (20 atoms, 36 k-points, spin-polarised): 36 s on 4 vCPUs (Intel Xeon).", "Our DFT code, r²SCAN single point, 14 runs: from 9 s (20 atoms, 160 k-points, light settings) to 2.6 min (20 atoms, 288 k-points, spin-polarised) on 16 vCPUs (Intel Xeon), summing to 17 min.", "Our DFT code, r²SCAN relaxation, 4 runs (spin-polarised): from 63 s (20 atoms, 126 k-points, 5 steps) to 2.3 min (40 atoms, 84 k-points, 4 steps) on 16 vCPUs (Intel Xeon), summing to 6.6 min.", "Our DFT code, r²SCAN single point with band energies (40 atoms, 144 k-points, bands at 128 k-points, spin-polarised): 4.8 min on 16 vCPUs (Intel Xeon).", "Our DFT code, r²SCAN single point with density of states (40 atoms, 32 k-points, 256-point k-mesh for the density of states, spin-polarised): 79 s on 16 vCPUs (Intel Xeon).", "Our DFT code, r²SCAN+SOC single point with density of states (40 atoms, 32 k-points, 256-point k-mesh for the density of states): 8.3 min on 16 vCPUs (Intel Xeon).", "Together these used 10 vCPU-hours."]}}